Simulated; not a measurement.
{"formula": "Rb3AlP2", "space_group": "Ibam", "property": "electric field gradients and quadrupole couplings", "method": {"name": "r²SCAN+rVV10", "program": "dft", "known_error": "In our tests on 74 crystals, 83 quadrupole couplings of various elements lay typically 10% from the measured ones, and within 25% four times in five, though small ones can be far off."}, "notes": ["The gradients are for atoms at rest. Vzz is the tensor's principal value of largest size. A coupling is the size of eQVzz/h, for the isotope's tabulated quadrupole moment Q (Stone, IAEA, INDC(NDS)-0833, 2021). A site's number counts its element's sites in the structure's order."], "caution": "Some of these results are doubtful; see the notes after them.", "values": {"sites": {"Rb1": {"Vzz_1e21_V_per_m2": -11.9, "asymmetry": 0.11, "isotope": "87Rb", "quadrupole_coupling_size_MHz": 38.3, "highest_NQR_line_MHz": 19.2}, "Rb2": {"Vzz_1e21_V_per_m2": -7.1, "asymmetry": 0.83, "isotope": "87Rb", "quadrupole_coupling_size_MHz": 22.9, "highest_NQR_line_MHz": 12.7}, "Al": {"Vzz_1e21_V_per_m2": -0.41, "asymmetry": 0.56, "Vzz_axis": "along c", "isotope": "27Al", "quadrupole_coupling_size_MHz": 1.46, "highest_NQR_line_MHz": 0.416}, "P": {"Vzz_1e21_V_per_m2": -3.76, "asymmetry": 0.09}}}, "structure": {"cell": {"a": 7.895, "b": 14.56, "c": 6.522}, "sites": [["Rb", "4a", 0, 0, 0.25], ["Rb", "8j", 0.2143, 0.3202, 0], ["Al", "4b", 0.5, 0, 0.25], ["P", "8j", 0.1677, 0.5866, 0]], "relaxed_in": "r²SCAN+rVV10", "starting_structure": "a calculated one, made by putting other elements into a structure from the Materials Project or the Crystallography Open Database and relaxing it with the learned potential PET-OMat"}, "ground_state": {"method": "r²SCAN+rVV10", "program": "dft", "energy_above_hull_meV_per_atom": 12, "magnetic_order": "none"}, "notes_on_the_results": {"notes": ["By Löwdin's projections, Al's p orbital along the axis of Vzz holds 0.58 electrons, and the two across it 0.67 each on average. These counts move charge from anions to cations, so they compare only between sites with like neighbours, and to about 0.03 electron. In our tests an imbalance of under 0.2 electron followed the gradient poorly.", "Where the asymmetry is near 1, Vzz's sign and axis say little.", "The remaining notes are on the crystal's structure and ground state.", "At its size, the gap in r²SCAN+rVV10 is typically 20 to 40% too narrow, by our tests, and can be under half the real one."]}, "run_times": {"this_property": ["r²SCAN+rVV10 single point with electric field gradients (12 atoms, 120 k-points): 30 s on 4 vCPUs (Intel Xeon).", "r²SCAN+rVV10 single point (12 atoms, 120 k-points): 37 s on 4 vCPUs (Intel Xeon).", "Together these used 4.5 vCPU-minutes."]}}